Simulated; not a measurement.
{"formula": "CrIrTe", "space_group": "Amm2", "property": "one free layer's structure and bands, and the energy to peel it off the crystal", "method": {"name": "r²SCAN+rVV10", "program": "dft", "known_error": "Layers with moments or a Hubbard U are all but untested against measurement, and in our tests of r²SCAN+rVV10 on others its exfoliation energies lay within the wide scatter of measurements for three crystals and 35% under the one measurement for a fourth, and of gapless layers only graphene has been compared, whose work function it put 0.3 eV too low."}, "notes": ["The layer is polar, so its work functions are for its lower face and then its upper one, by the heights in its structure.", "The layer's values leave out spin–orbit coupling.", "The free layer keeps the order of spins that it has within the crystal, and no other was tried.", "r²SCAN can give a metal moments that the real one lacks, so the layer's may be false, and so may the bands that it has with them.", "The shortest contact between the crystal's layers is Te–Te.", "The layer was relaxed with about 14 Å of vacuum between its images, keeping its symmetry, and wasn't tested for distortions or unstable vibrations. Its cell is converged to about 0.3% by its stress, with any steps made between relaxations in fixed cells.", "The space group and the ground state are the bulk crystal's, as are the sizes of the errors in the later notes, though their warnings about the method hold for the layer too.", "The remaining notes are on the crystal's structure and ground state.", "r²SCAN+rVV10 can give a metal moments that are too large, or that the real one lacks, and can choose the wrong order.", "r²SCAN's large moments on Cr made several metals' volumes over 5% too large in our tests."], "caution": "The crystal's structure or ground state is in some doubt; see the notes after the results.", "structure": {"free_layer": {"layer_group_in_its_standard_setting": "pmm2", "cell": {"a": 3.813, "b": 3.882, "gamma": 90.0}, "columns": ["element", "x", "y", "height_Å", "moment_within_its_sphere_μB"], "atoms": [["Cr", 0.0, 0.0, -0.876, 2.73], ["Cr", 0.5, 0.0, 0.807, -2.52], ["Ir", 0.5, 0.5, -0.87, 0.13], ["Ir", 0.0, 0.5, 0.961, 0.03], ["Te", 0.0, 0.5, -2.73, -0.06], ["Te", 0.0, 0.0, 2.73, 0.12]], "relaxed_in": "r²SCAN+rVV10"}, "bulk_crystal": {"cell": {"a": 3.885, "b": 3.827, "c": 16.598}, "sites": [["Cr", "2a", 0, 0, 0], ["Cr", "2a", 0, 0, 0.3982], ["Ir", "2b", 0.5, 0, 0.4998], ["Ir", "2b", 0.5, 0, 0.8895], ["Te", "2a", 0, 0, 0.7832], ["Te", "2b", 0.5, 0, 0.1114]], "relaxed_in": "r²SCAN+rVV10", "starting_structure": "a calculated one from the Alexandria database"}}, "values": {"exfoliation_energy_meV_per_Å2": 26.4, "exfoliation_energy_meV_per_atom": 65, "layer_band_gap_eV": 0.0, "layer_states_at_fermi_level_per_eV_per_atom": 0.48, "layer_work_function_eV": [4.58, 4.48], "layer_step_in_vacuum_level_eV": 0.1, "layer_magnetic_order": "ferrimagnetic", "layer_net_moment_μB_per_formula_unit": 0.29, "layer_thickness_between_outermost_nuclei_Å": 5.46, "layer_strain_when_freed_percent": {"least": -0.4, "greatest": -0.1}, "layer_spacing_in_the_crystal_Å": 8.3, "shortest_contact_between_layers_Å": 3.94}, "ground_state": {"method": "r²SCAN+rVV10", "program": "dft", "energy_above_hull_meV_per_atom": 139, "magnetic_order": "ferrimagnetic", "kind_of_order_is_decided_in_this_method": false}, "notes_on_the_results": {"notes": ["The remaining notes are on the crystal's structure and ground state.", "Another structure of this formula, one from OQMD in space group Cmcm, lies 55 meV per atom below the crystal."]}, "run_times": {"this_property": ["r²SCAN+rVV10 single point, 5 runs (6 atoms, spin-polarised): from 11 s (210 k-points, cell with vacuum) to 1.7 min (1,680 k-points) on 16 vCPUs, summing to 3.4 min.", "r²SCAN+rVV10 relaxation in a fixed cell, 4 runs (6 atoms, 210 k-points, spin-polarised, cell with vacuum): from 14 s (4 steps) to 20 s (5 steps) on 16 vCPUs (AMD EPYC), summing to 68 s.", "r²SCAN+rVV10 single point with band energies (6 atoms, 210 k-points, bands at 180 k-points, spin-polarised, cell with vacuum): 32 s on 16 vCPUs (Intel Xeon).", "Together these used 82 vCPU-minutes."]}}